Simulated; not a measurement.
{"formula": "C10H12N2", "space_group": "Cc", "property": "Bader charges", "method": {"name": "r²SCAN+rVV10, with Bader's analysis of the density", "program": "our DFT code", "known_error": "In our tests on over 100 crystals, our DFT code's and VASP's mean charges of an element differed by 0.01 e in the median, and by about 0.3 e at most, in perchlorates, where our DFT code's match a calculation with all the electrons."}, "notes": ["Sites are numbered by element in the order of the structure's list, and are given only where an element's atoms differ by 0.05 e or more.", "A Bader charge is not an oxidation state: in a salt it's usually smaller, and in an alloy it also counts how the atoms share the space.", "Our own script averages the atoms' charges, and gives any maximum of the density on a bond between two like atoms of a non-metal or metalloid to those atoms.", "The remaining notes are on the crystal's structure and ground state.", "In a crystal of molecules, the gap in r²SCAN+rVV10 was typically 35 to 45% narrower than by G₀W₀ in our tests."], "values": {"mean_charges_e": {"C": 0.17, "H": 0.07, "N": -1.27}, "charges_of_unlike_sites_e": {"C1": 1.18, "C2": -0.04, "C3": -0.04, "C4": -0.05, "C5": -0.03, "C6": -0.02, "C7": 0.34, "C8": 0.36, "C9": -0.01, "C10": -0.01, "H1": 0.51, "H2": 0.04, "H3": 0.0, "H4": 0.02, "H5": 0.02, "H6": 0.07, "H7": 0.02, "H8": 0.07, "H9": 0.02, "H10": 0.02, "H11": 0.04, "H12": 0.04, "N1": -1.29, "N2": -1.24}, "mean_basin_volumes_Å3": {"C": 10.0, "H": 6.1, "N": 14.7}}, "structure": {"cell": {"a": 4.977, "b": 16.367, "c": 10.023, "beta": 95.24}, "sites": [["C", "4a", 0, 0.0133, 0], ["C", "4a", 0.0316, 0.3286, 0.624], ["C", "4a", 0.0538, 0.3102, 0.388], ["C", "4a", 0.2092, 0.394, 0.6234], ["C", "4a", 0.2324, 0.3751, 0.3866], ["C", "4a", 0.2499, 0.2821, 0.0078], ["C", "4a", 0.2807, 0.0786, 0.4266], ["C", "4a", 0.2981, 0.0846, 0.5809], ["C", "4a", 0.3108, 0.4182, 0.504], ["C", "4a", 0.4493, 0.2139, 0.0066], ["H", "4a", 0.0722, 0.0104, 0.7095], ["H", "4a", 0.0439, 0.2579, 0.0006], ["H", "4a", 0.2025, 0.1351, 0.3786], ["H", "4a", 0.2649, 0.3235, 0.9235], ["H", "4a", 0.266, 0.1466, 0.6167], ["H", "4a", 0.2697, 0.4262, 0.7161], ["H", "4a", 0.2799, 0.3178, 0.0999], ["H", "4a", 0.3152, 0.3932, 0.2947], ["H", "4a", 0.4771, 0.0666, 0.3897], ["H", "4a", 0.4924, 0.0628, 0.6277], ["H", "4a", 0.4538, 0.1899, 0.2171], ["H", "4a", 0.4935, 0.2228, 0.796], ["N", "4a", 0.0808, 0.0301, 0.6121], ["N", "4a", 0.0962, 0.0108, 0.3903]], "relaxed_in": "r²SCAN+rVV10", "starting_structure": "a measured one from the Crystallography Open Database"}, "ground_state": {"method": "r²SCAN+rVV10", "program": "our DFT code", "energy_above_hull_meV_per_atom": 140, "magnetic_order": "none"}, "run_times": {"this_property": ["Our DFT code, r²SCAN+rVV10 single point with Bader charges (48 atoms, 108 k-points): 32 s on 16 vCPUs (AMD EPYC)."]}}